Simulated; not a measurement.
{"formula": "Ce6Os2Pb", "space_group": "C2/m", "property": "plasma frequency and Fermi velocity", "method": {"name": "r²SCAN", "program": "The DFT code and BoltzTraP2 26.3.1", "known_error": "In our tests on 28 metals, its plasma frequencies missed the measured ones by 13% in the median and were mostly too high, most of all in the magnets Fe and FeSn, at 1.7 and 2.6 times the measured."}, "notes": ["BoltzTraP2 interpolated the bands from 644 irreducible k-points. The sums over the Fermi surface are at 300 K, without spin–orbit coupling. The plasma frequency is Drude's, unscreened. All electrons are taken to have one mean free path λ, which isn't calculated. Correlations that make electrons heavier are left out.", "These are the figures of the magnetic order that is given, and can change much with that order.", "Where Ce's 4f states lie at the Fermi level, their correlation can make the real velocity and plasma frequency far lower.", "The remaining notes are on the crystal's structure and ground state.", "r²SCAN leaves the 4f electron of trivalent Ce at the Fermi level, which can make an insulator a metal. A partly filled 4f shell has several states in r²SCAN, and a calculation can end in one that is up to 0.1 eV per atom above the lowest.", "r²SCAN can give a metal moments that are too large, or that the real one lacks, and can choose the wrong order."], "caution": "Some of these results are doubtful; see the notes after them.", "values": {"plasma_frequency_eV": 1.62, "rms_fermi_velocity_1e5_m_per_s": 1.22, "resistivity_times_mean_free_path_1e-16_ohm_m2": 28.8, "lowest_plasma_frequency_eV": 1.37, "highest_plasma_frequency_eV": 1.88, "resistivity_times_mean_free_path_along_best_axis_1e-16_ohm_m2": 23.4, "resistivity_times_mean_free_path_along_worst_axis_1e-16_ohm_m2": 34.5, "spin_polarisation_of_current_percent": -50}, "structure": {"cell": {"a": 10.565, "b": 4.919, "c": 9.006, "beta": 93.94}, "sites": [["Ce", "4i", 0.0625, 0, 0.3714], ["Ce", "4i", 0.2964, 0, 0.8854], ["Ce", "4i", 0.3971, 0, 0.3322], ["Os", "4i", 0.2655, 0, 0.6134], ["Pb", "2a", 0, 0, 0]], "relaxed_in": "r²SCAN", "starting_structure": "a calculated one from the Alexandria database"}, "ground_state": {"method": "r²SCAN", "program": "dft", "energy_above_hull_meV_per_atom": 20, "magnetic_order": "ferromagnetic", "kind_of_order_is_decided_in_this_method": false}, "notes_on_the_results": {"notes": ["Those differ slightly, which adds to the error of any difference between the runs, and can by itself fail a check.", "The plasma frequency is 1.88 eV along b, 1.56 at 21° from c and 1.37 at 17° from [101], with a root mean square of 1.62.", "The resistivity times λ is 23.4 × 10⁻¹⁶ Ω m² along b, 30.9 normal to the ab plane and 34.5 along a, with a harmonic mean of 28.8.", "The mean plasma frequency is 0.81 eV for the majority spin and 1.40 eV for the minority spin, which add in squares. In these sums the two spins have 1.31 and 0.44 states per eV and atom, with root-mean-square velocities of 0.70 and 2.11 × 10⁵ m/s. With one relaxation time, the current's spin polarisation is 50%, in favour of the minority spin.", "The remaining notes are on the crystal's structure and ground state.", "The magnetic order is undecided, since the lowest states are too close to rank with confidence."]}, "run_times": {"this_property": ["r²SCAN single point with band energies, 8 runs (9 atoms, 480 k-points, spin-polarised): from 55 s (bands at 322 k-points) to 2.0 min (bands at 264 k-points) on 16 vCPUs (Intel Xeon), summing to 12 min.", "r²SCAN single point with band energies, 6 runs (9 atoms, 480 k-points, spin-polarised): from 5.3 min (bands at 320 k-points) to 11 min (bands at 322 k-points) on 16 vCPUs (Intel Xeon), summing to 47 min.", "BoltzTraP2, band interpolation and Boltzmann transport, 3 runs (9 atoms): from 8 s (24 bands, 104 irreducible k-points) to 10 s (25 bands, 644 irreducible k-points) on 4 vCPUs (AMD EPYC), summing to 28 s.", "Together these used 16 vCPU-hours."]}}